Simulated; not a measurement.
{"formula": "Rb2TlTaO4", "space_group": "I-4", "property": "electric field gradients and quadrupole couplings", "method": {"name": "r²SCAN", "program": "dft", "known_error": "In our tests on 74 crystals, 83 quadrupole couplings of various elements lay typically 10% from the measured ones, and within 25% four times in five, though small ones can be far off."}, "notes": ["The gradients are for atoms at rest. Vzz is the tensor's principal value of largest size. A coupling is the size of eQVzz/h, for the isotope's tabulated quadrupole moment Q (Stone, IAEA, INDC(NDS)-0833, 2021). A site's number counts its element's sites in the structure's order.", "Spin–orbit coupling is left out, which can move the gradients at and beside Tl and Ta. In our tests it moved some heavy elements' by next to nothing, and Bi's in Bi₂Se₃ by over half.", "We haven't compared a gradient at Tl with measurement, so the known error doesn't cover it.", "The remaining notes are on the crystal's structure and ground state.", "In a wide-gap oxide of Ti, V, Nb, Ta, Mo or W, the gap in r²SCAN is typically 0 to 15% below the measured edge of absorption, by our tests.", "With spin–orbit coupling a gap in r²SCAN is usually too narrow, so it needn't be nearer the real one than the gap without."], "structure": {"cell": {"a": 6.815, "c": 7.648}, "sites": [["Rb", "2a", 0, 0, 0], ["Rb", "2c", 0, 0.5, 0.25], ["Tl", "2b", 0, 0, 0.5], ["Ta", "2d", 0, 0.5, 0.75], ["O", "8g", 0.1521, 0.3364, 0.6106]], "relaxed_in": "r²SCAN", "starting_structure": "a calculated one from the Alexandria database"}, "values": {"sites": {"Rb1": {"Vzz_1e21_V_per_m2": 10.3, "asymmetry": 0.0, "Vzz_axis": "along c", "isotope": "87Rb", "quadrupole_coupling_size_MHz": 33.3, "highest_NQR_line_MHz": 16.7}, "Rb2": {"Vzz_1e21_V_per_m2": -5.25, "asymmetry": 0.0, "Vzz_axis": "along c", "isotope": "87Rb", "quadrupole_coupling_size_MHz": 17.0, "highest_NQR_line_MHz": 8.48}, "Tl": {"Vzz_1e21_V_per_m2": 22.5, "asymmetry": 0.0}, "Ta": {"Vzz_1e21_V_per_m2": 1.11, "asymmetry": 0.0, "isotope": "181Ta", "quadrupole_coupling_size_MHz": 85.4, "highest_NQR_line_MHz": 18.3}, "O": {"Vzz_1e21_V_per_m2": -1.04, "asymmetry": 0.4, "isotope": "17O", "quadrupole_coupling_size_MHz": 0.647, "highest_NQR_line_MHz": 0.188}}}, "ground_state": {"method": "r²SCAN", "program": "dft", "energy_above_hull_meV_per_atom": 71, "magnetic_order": "none"}, "run_times": {"this_property": ["r²SCAN single point with electric field gradients (8 atoms, 6×6×6 k-mesh): 11 s on 4 vCPUs (Intel Xeon)."]}}